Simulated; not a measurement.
{"formula": "Li2O2", "space_group": "P6_3/mmc", "property": "orbital make-up of the electronic states", "method": {"name": "r²SCAN, with Löwdin's projections of the states", "program": "our DFT code", "known_error": "In our tests on 61 crystals, our DFT code and VASP agreed within 0.05 eV on a centre and 1 point on a share nine times in ten, but another choice of orbitals often changes a share by 10 to 60% of itself, and typically moves a centre by 0.1 eV, or by 0.3 for an early metal's d and 0.7 for a metal's p."}, "notes": ["Our DFT code projects the states on free atoms' orbitals, made orthogonal by Löwdin's method, and our own script averages over energy, so counts and shares are approximate.", "A shell's centre is the mean energy of the middle 80% of its filled states, over all its element's atoms, and its marks are the means around their 10% and 90% points. Its count includes its share of the bonds, so a formally empty shell has one too.", "What a shell has below the lowest energy that is counted, as in the 2s bands of N, O and F, is left out, so its count can be short.", "Energies are from the valence-band top, and states are counted down to −12 eV. A shell may have gaps between its marks, so its centre is a mean and needn't be a level. Weight in a distant band can pull a mark far out, and the centre too.", "The shares of the highest filled and the lowest empty state are means over any states that are degenerate with them. Those within 0.3 eV can differ, since a flatter band nearby can outweigh that state.", "The rest of the states lies in shells that aren't named, such as most elements' outer s, or in no orbital, as between the atoms. Most metals' empty p shells aren't projected on, so their neighbours' counts and shares take in part of that weight.", "The remaining notes are on the crystal's structure and ground state.", "The gap in r²SCAN is typically 20 to 30% too narrow, by our tests."], "values": {"filled_shells": {"O 2p": {"electrons_per_atom": 4.7, "centre_eV": -3.38, "lower_mark_eV": -5.8, "upper_mark_eV": -0.5}}, "shares_within_0.3_eV_of_the_valence_band_top_percent": {"O 2p": 99, "the rest": 1}, "shares_within_0.3_eV_of_the_conduction_band_bottom_percent": {"O 2p": 71, "the rest": 29}, "shares_of_the_highest_filled_state_percent": {"O 2p": 99, "the rest": 1}, "shares_of_the_lowest_empty_state_percent": {"O 2p": 67, "the rest": 33}}, "structure": {"cell": {"a": 3.112, "c": 7.595}, "sites": [["Li", "2a", 0, 0, 0], ["Li", "2c", "1/3", "2/3", 0.25], ["O", "4f", "1/3", "2/3", 0.6494]], "relaxed_in": "r²SCAN", "starting_structure": "a calculated one from the Materials Project"}, "ground_state": {"method": "r²SCAN", "program": "our DFT code", "energy_above_hull_meV_per_atom": 0, "magnetic_order": "none"}, "run_times": {"this_property": ["Our DFT code, r²SCAN single point with density of states (8 atoms, 324 k-points, 3,528-point k-mesh for the density of states): 7 s on 4 vCPUs (AMD EPYC)."]}}